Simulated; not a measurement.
{"formula": "CrB2O4", "space_group": "C2/c", "property": "relaxed structure and formation energy", "method": {"name": "r²SCAN+U (U = 1 eV on Cr)", "program": "dft", "known_error": "On oxides and halides with a U in our tests, it missed measured formation enthalpies by 0.03 eV per atom and volumes by 1% on average. Its competing phases and elements may have used any of our builds. Put on one zero, their energies agreed within 0.13 meV per atom in nine of ten, but about one magnetic run in fifty ended in another state."}, "notes": ["A learned potential took the relaxation's first steps, and DFT finished it. No distortion of lower symmetry was looked for, except any that an order of spins or orbitals brings, so the crystal may be unstable against one.", "The hull is built from a list of measured and predicted phases of these elements, in the same method. Most of those were relaxed by a learned potential and then loosely by DFT, which in a few left the potential's cell as it was.", "The energies of the metals with a U, and of O₂, F₂ and Cl₂, each have a shift that is fitted to measured formation enthalpies.", "A label such as O1 counts that element's sites, in the structure's order.", "The formation energy is relative to Cr's fitted energy, α-rhombohedral B and O₂'s fitted energy.", "Our list of phases has no other structure of this formula, so none was compared.", "In our tests on oxides, the gap in r²SCAN with a U missed measured ones by 0.5 eV on average, and was about as often too wide as too narrow.", "r²SCAN+U can choose the wrong magnetic order, or give one to a crystal that really has none."], "caution": "Some of these results are doubtful; see the notes after them.", "structure": {"cell": {"a": 9.402, "b": 5.83, "c": 4.415, "beta": 105.65}, "sites": [["Cr", "4e", 0, 0.1679, 0.25], ["B", "8f", 0.1914, 0.3931, 0.8858], ["O", "8f", 0.1447, 0.1614, 0.9822], ["O", "8f", 0.1461, 0.4194, 0.5503]], "relaxed_in": "r²SCAN+U (U = 1 eV on Cr)", "before_relaxation": {"source": "a calculated one from the Open Quantum Materials Database", "space_group": "C2/c", "cell": {"a": 9.412, "b": 5.793, "c": 4.44, "beta": 106.82}, "sites": [["Cr", "4e", 0, 0.1707, 0.25], ["B", "8f", 0.1911, 0.3931, 0.885], ["O", "8f", 0.1437, 0.1595, 0.9777], ["O", "8f", 0.1455, 0.4199, 0.5491]]}}, "values": {"formation_energy_eV_per_atom": -2.398, "energy_above_hull_meV_per_atom": 70, "band_gap_eV": 1.53, "gap_is_direct": false, "least_direct_gap_eV": 1.58, "density_g_per_cm3": 3.92, "volume_Å3_per_atom": 8.32, "magnetic_order": "antiferromagnetic", "kind_of_order_is_decided_in_this_method": true, "net_moment_μB_per_formula_unit": 0.0, "dimensions_of_bonding": 3, "is_polar": false, "nearest_neighbours_Å": {"B–O": 1.43, "Cr–O": 2.03}, "neighbours": {"Cr": "6 O (2 at 2.03, 2 at 2.19 and 2 at 2.42 Å) and 2 Cr at 2.95 Å [CrO₆ octahedron, uneven bonds, angles 75 to 97°]", "B": "4 O at 1.43 to 1.53 Å", "O1": "2 B at 1.52 and 1.53 Å (87° apart) and 2 Cr at 2.03 and 2.42 Å", "O2": "2 B at 1.43 and 1.44 Å (124° apart) and 1 Cr at 2.19 Å"}, "lowest_mixture_of_other_formulas": [{"formula": "B2O3", "space_group": "P3_121", "share_of_atoms": 0.476, "formation_energy_eV_per_atom": -2.632, "structure_is_from": "the Materials Project"}, {"formula": "CrBO3", "space_group": "R-3c", "share_of_atoms": 0.476, "formation_energy_eV_per_atom": -2.55, "structure_is_from": "the Materials Project"}, {"formula": "Cr", "share_of_atoms": 0.048}], "energy_above_that_mixture_meV_per_atom": 70}, "notes_on_the_results": {"notes": ["In a separate calculation of its elastic constants at 0 K, a strain lowered the structure's energy, so it came out mechanically unstable. These values are for it undistorted.", "Through its 6 O, Cr shares edges with 2 Cr, and corners with 12 B. Through its 4 O, B shares an edge with 1 B, and corners with 6 Cr and 2 B (B–O–B 124°).", "The lowest calculated mixture of competing phases rests on the fitted energy of Cr, with which that metal's compounds are usually off by 0.1 eV for each of its atoms, and seldom by over 0.3. Alloys and other metal-rich compounds of Cr are left out in r²SCAN+U, and one of them might lower the mixture.", "Occupations of the d shells' natural orbitals, out of 1 for each spin, with U = 1 eV on Cr: Cr, majority 0.99 × 3, 0.98, 0.21 and minority 0.15, 0.08, 0.04 × 2, 0.02.", "The electrons with a U may settle in several states, and this is the lowest that a search found in this cell.", "The band gap is indirect, from the zone-boundary point k = (1, 0, 0) to the zone-boundary point k = (1, 0, −0.5). The least direct gap lies at the zone-boundary point k = (1, 0, −0.5). Here k is in the reciprocal axes of the conventional cell."]}, "run_times": {"relaxation_and_ground_state": ["The learned potential PET-OMat, first guess at the structure, which DFT may not use (14 atoms): 8 s on 4 vCPUs (Intel Xeon).", "r²SCAN+U single point, 12 runs (spin-polarised): from 10 s (14 atoms, 48 k-points, light settings) to 16 s (28 atoms, 36 k-points, light settings) on 4 vCPUs (AMD EPYC), summing to 2.5 min.", "r²SCAN+U single point, 8 runs (spin-polarised): from 7 s (28 atoms, 40 k-points, light settings) to 16 s (14 atoms, 324 k-points) on 16 vCPUs (AMD EPYC), summing to 80 s.", "r²SCAN+U search for the lowest filling of the orbitals, 2 runs (14 atoms, 30 k-points, spin-polarised, light settings): 12 to 20 s each on 4 vCPUs (AMD EPYC).", "r²SCAN+U relaxation, 2 runs (14 atoms, 75 k-points, spin-polarised, 6 steps): 10 to 12 s each on 16 vCPUs (AMD EPYC).", "r²SCAN+U single point with band energies, 2 runs (14 atoms, 324 k-points, spin-polarised): 16 s (bands at 21 k-points) and 21 s (bands at 140 k-points) on 16 vCPUs (AMD EPYC).", "Together these used 50 vCPU-minutes."]}}